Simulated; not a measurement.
{"formula": "Ba3MgSb2O9", "space_group": "P6_3/mmc", "property": "the electronic and static permittivities, Born charges and optical vibrations at Γ", "method": {"name": "the dielectric response, starting from the crystal as relaxed in revPBE+D3", "program": "our DFT code", "run_in": "revPBE+D3", "as_run": ["Our DFT code calculated the response to a field and the vibrations at Γ by perturbation theory in revPBE+D3, for the relaxed crystal."], "by_quantity": ["birefringence: revPBE+D3, of the electrons alone, at long wavelengths; in size", "refractive index: revPBE+D3, of the electrons alone, at long wavelengths"], "in_general": "Perturbation theory gives the electronic permittivity and, except in most magnets, the Born charges. Where it can't take the ground state's functional, another stands in. Harmonic vibrations give the ions' part. Against measurements, r²SCAN's electronic permittivity was typically 5% off (HSE06's 2%), at worst 31% high or 66% low, and the top frequency 3%. Across 120 crystals, r²SCAN's static permittivity was typically 4% off below 20, and 21% above. Our DFT code gives the electrons' response and force constants. A repeat uses VASP. Our own scripts take slopes where runs give only forces or Berry phases, impose symmetry and sum rules, find the modes, and apply Gonze and Lee's formulas."}, "notes": ["Our DFT code calculated the response to a field and the vibrations at Γ by perturbation theory in revPBE+D3, for the relaxed crystal."], "values": {"electronic_permittivity": 3.98, "static_permittivity": 19.8, "refractive_index": 1.995, "birefringence": 0.036, "lowest_optical_vibration_at_Γ_in_cm⁻¹": 25, "highest_vibration_at_Γ_without_the_longitudinal_shift_in_cm⁻¹": 750, "highest_vibration_at_Γ_with_the_longitudinal_shift_in_cm⁻¹": 750}, "structure": {"cell": {"a": 5.869, "c": 14.524}, "sites": [["Ba", "2b", 0, 0, 0.25], ["Ba", "4f", "1/3", "2/3", 0.0888], ["Mg", "2a", 0, 0, 0], ["Sb", "4f", "1/3", "2/3", 0.6511], ["O", "6h", 0.516, 0.032, 0.25], ["O", "12k", 0.1682, 0.3364, 0.5834]], "relaxed_in": "revPBE+D3", "starting_structure": "a measured one from the Crystallography Open Database"}, "notes_on_the_results": {"notes": ["Electronic permittivity ε∞, with the ions held: 3.93 in the plane of a and b and 4.08 along c, with a mean of 3.98. Well below the gap and above the vibrations, the mean gives a refractive index of 1.995, and the birefringence is 0.036, with the higher index for a field along c.", "Born charges in e, as means over directions: Ba1 +2.75 (principal values +2.45, +2.90 and +2.90), Ba2 +2.88, Mg +2.62, Sb +3.92 (principal values +3.61, +3.61 and +4.55), O1 −2.06 (principal values −2.38, −2.10 and −1.71), O2 −2.13 (principal values −2.65, −1.88 and −1.87).", "Static permittivity, with the ions free and the cell held: 18.1 in the plane of a and b and 23.3 along c, with a mean of 19.8. Of the 15.9 that the ions add to the mean, 5.74 comes from the vibration at 116 cm⁻¹ (kinetic energy 52% Ba, 24% O and 22% Sb), 3.63 from that at 92 cm⁻¹ (53% Ba, 27% Sb and 19% O) and 1.88 from that at 275 cm⁻¹ (68% O and 24% Sb). The lowest vibration that adds 0.1 or more is at 90 cm⁻¹ (94% Ba), and adds 0.53. The polar vibrations' mean frequency, weighted by what each adds and taken over inverse squares, is 122 cm⁻¹.", "Optical vibrations at Γ, without the longitudinal shift, run from 25 to 750 cm⁻¹, and number 87. The lowest one's kinetic energy is 68% O, 20% Sb and 12% Ba, and the highest one's 95% O. With the field that a long polar wave brings, the polar vibrations reach 731 cm⁻¹ at most, so the highest frequency is still the 750 of one that isn't polar."]}, "run_times": {"this_calculation": ["Our DFT code, revPBE+D3 DFPT Γ-point phonons, permittivity and Born charges with their ground state (30 atoms, 50 k-points, 50-point k-mesh for the density and further k-points of its own for the field's response): 54 s on 16 vCPUs (AMD EPYC)."]}}